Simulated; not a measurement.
{"formula": "Sr2Pd3CuGe4", "space_group": "P-4m2", "property": "relaxed structure and formation energy", "method": {"name": "r²SCAN", "program": "dft", "known_error": "On alloys and other crystals with few anions or none in our tests, it missed measured formation enthalpies by 0.05 eV per atom and volumes by 1.5% on average. Its competing phases and elements may have used any of our builds. Put on one zero, their energies agreed within 0.13 meV per atom in nine of ten, but about one magnetic run in fifty ended in another state."}, "notes": ["A learned potential took the relaxation's first steps, and DFT finished it. No distortion of lower symmetry was looked for, except any that an order of spins or orbitals brings, so the crystal may be unstable against one.", "The hull is built from a list of measured and predicted phases of these elements, in the same method. Most of those were relaxed by a learned potential and then loosely by DFT, which in a few left the potential's cell as it was.", "In our tests the cohesive energies of 22 transition metals missed by 0.4 eV per atom on average, and a compound carries its elements' errors in proportion.", "The states at the Fermi level are averaged over about 0.1 eV.", "A label such as Pd1 counts that element's sites, in the structure's order.", "The formation energy is relative to fcc Sr (ferromagnetic in r²SCAN, unlike the real metal; the moments lower that metal by about 8 meV per Sr atom), fcc Pd (ferromagnetic in r²SCAN, unlike the real metal; the moments lower that metal by about 10 meV per Pd atom), fcc Cu and diamond Ge.", "Our list of phases has no other structure of this formula, so none was compared."], "values": {"formation_energy_eV_per_atom": -0.64, "energy_above_hull_meV_per_atom": 8, "cohesive_energy_eV_per_atom": 4.17, "band_gap_eV": 0.0, "states_at_fermi_level_per_eV_per_atom": 0.48, "unenhanced_sommerfeld_coefficient_mJ_per_K2_per_mol_of_atoms": 1.14, "density_g_per_cm3": 7.2, "volume_Å3_per_atom": 19.56, "magnetic_order": "none", "dimensions_of_bonding": 3, "is_polar": false, "nearest_neighbours_Å": {"Cu–Ge": 2.51, "Pd–Ge": 2.51, "Sr–Pd": 3.34}, "neighbours": {"Sr": "6 Pd (2 at 3.34 and 4 at 3.39 Å), 2 Cu at 3.34 Å and 8 Ge (4 at 3.35 and 4 at 3.36 Å) [2 more Ge at 3.76 to 3.86 Å]", "Pd1 and Pd2": "4 Ge at 2.52 Å, 4 Pd at 3.09 Å and 4 Sr at 3.39 Å", "Pd3": "4 Ge at 2.51 Å, 4 Cu at 3.09 Å and 4 Sr at 3.34 Å", "Cu": "4 Ge at 2.51 Å, 4 Pd at 3.09 Å and 4 Sr at 3.34 Å", "Ge1": "2 Pd at 2.51 Å, 2 Cu at 2.51 Å, 1 Ge at 2.64 Å and 4 Sr at 3.35 Å [1 more Sr at 3.76 Å]", "Ge2": "4 Pd at 2.52 Å, 1 Ge at 2.64 Å and 4 Sr at 3.36 Å [1 more Sr at 3.86 Å]"}, "lowest_mixture_of_other_formulas": [{"formula": "SrPd2Ge2", "space_group": "I4/mmm", "share_of_atoms": 0.75, "formation_energy_eV_per_atom": -0.731, "structure_is_from": "the Materials Project"}, {"formula": "SrCu2Ge2", "space_group": "I4/mmm", "share_of_atoms": 0.25, "formation_energy_eV_per_atom": -0.403, "structure_is_from": "the Materials Project"}], "energy_above_that_mixture_meV_per_atom": 8}, "structure": {"cell": {"a": 4.367, "c": 10.256}, "sites": [["Sr", "2g", 0, 0.5, 0.2531], ["Pd", "1a", 0, 0, 0], ["Pd", "1b", 0.5, 0.5, 0], ["Pd", "1c", 0.5, 0.5, 0.5], ["Cu", "1d", 0, 0, 0.5], ["Ge", "2g", 0, 0.5, 0.6201], ["Ge", "2g", 0, 0.5, 0.8771]], "relaxed_in": "r²SCAN", "before_relaxation": {"source": "a calculated one, made by putting other elements into a structure from the Materials Project or the Crystallography Open Database and relaxing it with the learned potential PET-OMat", "space_group": "P-4m2", "cell": {"a": 4.435, "c": 10.237}, "sites": [["Sr", "2g", 0, 0.5, 0.2546], ["Pd", "1a", 0, 0, 0], ["Pd", "1b", 0.5, 0.5, 0], ["Pd", "1c", 0.5, 0.5, 0.5], ["Cu", "1d", 0, 0, 0.5], ["Ge", "2g", 0, 0.5, 0.6203], ["Ge", "2g", 0, 0.5, 0.8779]]}}, "notes_on_the_results": {"notes": ["No lower state came from starting with parallel or opposed spins."]}, "run_times": {"relaxation_and_ground_state": ["The learned potential PET-MAD, first guess at the structure, which DFT may not use (10 atoms): 10 s on 4 vCPUs (Intel Xeon).", "r²SCAN single point, 9 runs (10 atoms): from 13 s (64 k-points, spin-polarised) to 35 s (432 k-points) on 4 vCPUs (AMD EPYC), summing to 3.9 min.", "r²SCAN single point, 2 runs (20 atoms, 96 k-points, spin-polarised, light settings): 24 to 27 s each on 16 vCPUs (AMD EPYC).", "r²SCAN relaxation (10 atoms, 196 k-points, 5 steps): 25 s on 4 vCPUs (AMD EPYC).", "r²SCAN relaxation (10 atoms, 432 k-points, 5 steps): 19 s on 16 vCPUs (AMD EPYC).", "r²SCAN single point with band energies (10 atoms, 256 k-points, bands at 115 k-points): 17 s on 16 vCPUs (AMD EPYC).", "Together these used 41 vCPU-minutes."]}}